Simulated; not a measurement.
{"subject": "A step of wet etching: the Sn–O bond of Sn(OH)₃–OSn(OH)₃, attacked in water by HF₂⁻, with 1 further water molecule", "context": "The cluster is a free molecule that stands for one site of SnO₂, with no lattice to hold it. A metal starts with at most four neighbours here, fewer than it has in many solids, and so may react far more easily than its film. Its levels include its uptake of water, which is taken to be fast, so they aren't like for like with a nonmetal's. It can take up only the case's own few waters, which it shares with any second metal, so it may still have too few. The etchant is met in buffered and dilute HF. Clusters and etchants are crossed systematically, so this needn't be a workable etch, and one step's rate isn't a film's etch rate.", "cluster_smiles": "[OH][Sn]([OH])([OH])[O:2][Sn:1]([OH])([OH])[OH]", "etchant_smiles": "[F-:3].F", "numbered_atoms": "1 is the centre, 2 leaves it, and 3 or an atom like it attacks. Protons on N, O, S and halogens are free to move, so the names are of the starting forms.", "total_charge": -1, "method": {"search": "A learned potential (OrbMol-v2), with a correction for the solvent that we fitted to DFT, searched at random for the complexes, intermediates and saddles, with protons passing directly or by way of the other molecules. It kept only paths on which the named etchant breaks the named bond, though a water may bind the centre too, and which leave the cluster's other bonds whole. So an attack by another of the molecules, on another bond or on a capping group may be faster. It also left out structures with a further bridge to a metal, which can be much lower. Most of that search ran on a quicker network that we taught to copy the potential, which then refined the lowest. A second search tried more of the waters on each metal, and other ways of sharing them and their protons, at the minima and saddles of the likelier paths, and a third did so again at those that then seemed to decide the barrier. DFT converged those that seemed clearly lower, and ωB97M-V chose among them. B3LYP-D4 binds each of a metal's ligands about 10 kJ/mol more weakly than ωB97M-V. That, and its liking for H₃O⁺, were then allowed for in choosing those forms, the paths and the side wells. All structures are closed shells, so no path by way of radicals, or of the solid's own electrons and holes, was searched.", "structures_and_vibrations": "B3LYP-D4 in PySCF, in a C-PCM continuum of water with SMD's radii (but at least 2 Å for metals), then converged the lowest candidates, followed each saddle downhill to both its ends by relaxations in short steps, and gave the vibrations, by differences of its forces. Its basis is def2-SVP on H to F, and def2-TZVP on heavier atoms without the main groups' f functions, with diffuse functions on N, chalcogens and halogens. Every structure, vibration and energy here is from DFT or beyond. ", "energies": "Final energies are single points by PySCF, in the def2-TZVPD basis with density fitting, in SMD's continuum of water at 25 °C, with SMD18's radii for Br and I and at least 2 Å for each metal. Elements past Kr have def2's scalar-relativistic core potentials, and there is no other relativity, no spin–orbit coupling and no counterpoise correction. The second continuum is C-PCM, with 1.2 times the van der Waals radii (1.32 Å for H, and at least 2.4 Å for metals) and no surface tensions. The values in a vacuum are on the same structures. There most ions with two or more negative charges don't bind their last electrons, which only the basis holds in. CCSD(T) is a composite estimate of its basis limit in a vacuum, with ωB97M-V's solvation energy added: Hartree–Fock in quadruple zeta, MP2's correlation extrapolated from triple and quadruple zeta (both by PySCF), and Psi4's DLPNO-CCSD(T) less its local MP2 in triple zeta, with its normal cut-offs, but for a tight one on pairs and looser ones on triples. The bases are jun-cc-pV(n+d)Z for H, B to F and Al to Cl, cc-pwCVnZ for the d block, and aug-cc-pwCVnZ less its highest diffuse shell for the heavier p block, with core potentials from Cu on. The d block's outer cores and the heavier p block's d shells are correlated, and other cores are frozen. On 14 small reactions of ours, the local approximation was 0.014 eV (0.6% of their mean size) from canonical CCSD(T) on average, and at most 0.04 eV (3%), and bound every complex a little too weakly.", "charges_and_bond_orders": "Charges, Wiberg's bond orders (both in intrinsic atomic orbitals) and frontier levels are ωB97M-V's in SMD. Atoms are numbered by their lines in that point's own structure, and angles are in degrees.", "free_energies": "A free energy adds to each method's energy the zero-point and thermal terms of a rigid rotor and harmonic oscillator, with Grimme's free-rotor entropy for soft modes, at 1 mol/L. Each state is the lowest arrangement that was found for it, with no symmetry number or entropy of conformers, so values are for one bond. Changes of conformer and of hydrogen bonds, the moves of protons away from an intermediate's centre or within the reactants' and products' complexes, and a metal's uptake of water are all taken to be fast.", "barriers_and_rates": "The barrier is the largest rise in free energy along the path, from the separate reactants, their complex, or any intermediate that is reached before that rise's top. B3LYP-D4, with estimated thermal terms, judges which minima off the path are so reached. But where such a minimum seemed deep enough to raise the barrier, and its way in lay within about 30 kJ/mol of that top, ωB97M-V at 25 °C settles it for all methods. Every method's barrier is along the path that is lowest by ωB97M-V, which needn't be its own lowest. Rates are Eyring's, with no tunnelling or recrossing. The continuum is that of pure water at 25 °C at every temperature, which is a rough stand-in for a hot or concentrated bath, and its own entropy is counted in the energy. Bringing molecules together costs a gas's entropy here, so a barrier from the separate reactants probably grows too fast with temperature, by roughly 15 kJ/mol in 100 K, and these rates give no reliable activation energy."}, "known_errors": "These calculations missed their check against measurements, in every method. On 31 measured rates of molecules in water, ωB97M-V's barriers are 13 kJ/mol (17%) off on average, which is over a hundredfold in rate. It orders 49 of 53 clearly different pairs of molecules' rates rightly, but its differences are about as far off as the measured ones are large. Against 19 etch rates of Si, Ge and their compounds, each taken as one site's barrier, it's 27 kJ/mol (30%) off, and orders only 16 of 21 clear pairs rightly, so it doesn't predict selectivities. Its 22 activation energies are 30 kJ/mol (51%) too low on average. No molecule tested an oxidation, fluoride's attack on Si, or any bond of Si or Ge but Si–O, and nothing tested HfO₂, ZrO₂, a low-k film or any III–V compound but AlN. For metals, ωB97M-V's barriers are 15 kJ/mol (29%) too low on average for eight exchanges on dissolved Al and Ga. Against nine etch rates of metals' oxides they are 44 (54%) too low, and order only 8 of 14 clear pairs rightly. The continuum alone hydrates a small ion too weakly, so with few waters the separate reactants lie too high, by tens of kJ/mol where there are none, and the levels above them are too low. The barrier can still be much higher, with so little water to carry a proton or hydrate the group that leaves. In our own tests, three new searches in place of the one, with an earlier and less thorough way of following them up, moved 102 barriers by 4 kJ/mol (6%) on average, 13 of them by over 10, and by at most 26. Converging and vibrating the structures again in a triple-zeta basis on every atom moved 21 smaller cases' barriers by 1.2 kJ/mol (1.4%) on average, and by at most 4. The forces leave out the grid's response. Adding it, on a finer grid, moved 34 structures' free energies by 0.3 kJ/mol on average (0.4% of a typical barrier), and by at most 3.", "separate_reactants": {"about": "The zero of every level is the cluster alone at 1 mol/L, and the etchant together with its waters at 1 mol/L, each in the continuum. Its metal has taken up no more water there, so the other levels include any that it then binds.", "cluster": {"centre": "Sn6", "centre's_charge": 2.04, "centre's_neighbours": [{"atoms": "Sn6–O5", "group": "O(Sn), which leaves", "length_ang": 1.967, "bond_order": 0.71, "charge": -1.03, "hydrogen_bonds_accepted": 0}, {"atoms": "Sn6–O7", "group": "OH", "length_ang": 1.975, "bond_order": 0.72, "charge": -0.91, "hydrogen_bonds_accepted": 0, "angle_from_the_leaving_atom": 105}, {"atoms": "Sn6–O8", "group": "OH", "length_ang": 1.995, "bond_order": 0.66, "charge": -0.9, "hydrogen_bonds_accepted": 1, "angle_from_the_leaving_atom": 103}, {"atoms": "Sn6–O9", "group": "OH", "length_ang": 1.979, "bond_order": 0.71, "charge": -0.91, "hydrogen_bonds_accepted": 0, "angle_from_the_leaving_atom": 114}], "highest_filled_eV": -11.376, "lowest_empty_eV": -0.592}, "etchant_with_its_waters": {"molecules": "HF₂⁻ + H₂O", "highest_filled_eV": -11.22, "imaginary_modes_counted_as_real_per_cm": ["16i"]}}, "mechanism": "binding first: the metal takes a new group, beside its waters or in place of one, and the bond breaks afterwards", "lowest_path_found": [{"point": "the reactants' complex", "molecules": "Sn₂H₈O₈ + F⁻ + HF", "free_energy_at_25_C_kJ_per_mol": {"ωB97M-V": -23.2, "PBE0-D3(BJ)": -23.6, "r²SCAN-D4": -39.3, "LC-ωPBE-D3(BJ)": -21.4, "ωB97M-V in C-PCM": -33.0}, "energy_without_thermal_terms_by_ωB97M-V_kJ_per_mol": -83.5, "centre": "Sn6", "centre's_charge": 1.99, "centre's_neighbours": [{"atoms": "Sn6–O5", "group": "O(Sn), which leaves", "length_ang": 1.969, "bond_order": 0.7, "charge": -1.04, "hydrogen_bonds_accepted": 0}, {"atoms": "Sn6–O7", "group": "OH", "length_ang": 1.97, "bond_order": 0.73, "charge": -0.95, "hydrogen_bonds_accepted": 0, "angle_from_the_leaving_atom": 113}, {"atoms": "Sn6–O8", "group": "OH", "length_ang": 1.986, "bond_order": 0.69, "charge": -0.93, "hydrogen_bonds_accepted": 0, "angle_from_the_leaving_atom": 109}, {"atoms": "Sn6–O9", "group": "OH", "length_ang": 1.981, "bond_order": 0.7, "charge": -0.95, "hydrogen_bonds_accepted": 0, "angle_from_the_leaving_atom": 111}]}, {"point": "saddle 1", "what": "Between the two ends of its descents, Sn6–F11 forms.", "unstable_mode_per_cm": "73i", "that_mode_mostly_changes": ["Sn6–F11"], "free_energy_at_25_C_kJ_per_mol": {"ωB97M-V": -16.8, "PBE0-D3(BJ)": -12.8, "r²SCAN-D4": -30.5, "LC-ωPBE-D3(BJ)": -12.6, "ωB97M-V in C-PCM": -30.9}, "energy_without_thermal_terms_by_ωB97M-V_kJ_per_mol": -81.8, "centre": "Sn6", "centre's_charge": 1.98, "centre's_neighbours": [{"atoms": "Sn6–O5", "group": "O(Sn), which leaves", "length_ang": 1.968, "bond_order": 0.69, "charge": -1.04, "hydrogen_bonds_accepted": 0}, {"atoms": "Sn6–O7", "group": "OH", "length_ang": 1.984, "bond_order": 0.69, "charge": -0.94, "hydrogen_bonds_accepted": 0, "angle_from_the_leaving_atom": 114}, {"atoms": "Sn6–O8", "group": "OH", "length_ang": 1.984, "bond_order": 0.69, "charge": -0.92, "hydrogen_bonds_accepted": 0, "angle_from_the_leaving_atom": 110}, {"atoms": "Sn6–O9", "group": "OH", "length_ang": 1.979, "bond_order": 0.71, "charge": -0.94, "hydrogen_bonds_accepted": 0, "angle_from_the_leaving_atom": 107}, {"atoms": "Sn6–F11", "group": "F", "length_ang": 3.064, "bond_order": 0.05, "charge": -0.68, "hydrogen_bonds_accepted": 2, "angle_from_the_leaving_atom": 77}]}, {"point": "intermediate 1", "what": "an intermediate with the bond whole, and a new group other than water on the metal", "molecules": "Sn₂H₈O₈F⁻ + HF", "free_energy_at_25_C_kJ_per_mol": {"ωB97M-V": -58.4, "PBE0-D3(BJ)": -47.0, "r²SCAN-D4": -69.9, "LC-ωPBE-D3(BJ)": -50.7, "ωB97M-V in C-PCM": -75.5}, "energy_without_thermal_terms_by_ωB97M-V_kJ_per_mol": -134.0, "centre": "Sn6", "centre's_charge": 2.0, "centre's_neighbours": [{"atoms": "Sn6–O5", "group": "O(Sn), which leaves", "length_ang": 2.082, "bond_order": 0.48, "charge": -0.98, "hydrogen_bonds_accepted": 1}, {"atoms": "Sn6–O7", "group": "OH", "length_ang": 2.028, "bond_order": 0.57, "charge": -0.89, "hydrogen_bonds_accepted": 1, "angle_from_the_leaving_atom": 87}, {"atoms": "Sn6–O8", "group": "OH", "length_ang": 1.998, "bond_order": 0.67, "charge": -0.94, "hydrogen_bonds_accepted": 0, "angle_from_the_leaving_atom": 91}, {"atoms": "Sn6–O9", "group": "OH", "length_ang": 1.999, "bond_order": 0.66, "charge": -0.95, "hydrogen_bonds_accepted": 0, "angle_from_the_leaving_atom": 96}, {"atoms": "Sn6–F11", "group": "F", "length_ang": 2.025, "bond_order": 0.45, "charge": -0.69, "hydrogen_bonds_accepted": 0, "angle_from_the_leaving_atom": 175}]}, {"point": "saddle 2", "what": "Between the two ends of its descents, H21 moves from F10 to O5.", "unstable_mode_per_cm": "118i", "that_mode_mostly_changes": ["F10–H21", "O5–H21"], "free_energy_at_25_C_kJ_per_mol": {"ωB97M-V": -50.3, "PBE0-D3(BJ)": -40.2, "r²SCAN-D4": -65.7, "LC-ωPBE-D3(BJ)": -44.2, "ωB97M-V in C-PCM": -67.7}, "energy_without_thermal_terms_by_ωB97M-V_kJ_per_mol": -124.1, "centre": "Sn6", "centre's_charge": 2.01, "centre's_neighbours": [{"atoms": "Sn6–O5", "group": "OH(Sn), which leaves", "length_ang": 2.07, "bond_order": 0.48, "charge": -0.94, "hydrogen_bonds_accepted": 0}, {"atoms": "Sn6–O7", "group": "OH", "length_ang": 1.996, "bond_order": 0.67, "charge": -0.94, "hydrogen_bonds_accepted": 0, "angle_from_the_leaving_atom": 89}, {"atoms": "Sn6–O8", "group": "OH", "length_ang": 1.993, "bond_order": 0.67, "charge": -0.96, "hydrogen_bonds_accepted": 0, "angle_from_the_leaving_atom": 95}, {"atoms": "Sn6–O9", "group": "OH", "length_ang": 2.033, "bond_order": 0.56, "charge": -0.88, "hydrogen_bonds_accepted": 1, "angle_from_the_leaving_atom": 86}, {"atoms": "Sn6–F11", "group": "F", "length_ang": 2.031, "bond_order": 0.45, "charge": -0.69, "hydrogen_bonds_accepted": 0, "angle_from_the_leaving_atom": 175}], "other_changing_bonds": [{"atoms": "O5–H21", "length_ang": 1.178, "bond_order": 0.45}, {"atoms": "F10–H21", "length_ang": 1.173, "bond_order": 0.38}]}, {"point": "intermediate 2", "what": "an intermediate with the bond whole, and a new group other than water on the metal", "molecules": "Sn₂H₈O₈F⁻ + HF", "free_energy_at_25_C_kJ_per_mol": {"ωB97M-V": -76.4, "PBE0-D3(BJ)": -63.2, "r²SCAN-D4": -83.0, "LC-ωPBE-D3(BJ)": -68.9, "ωB97M-V in C-PCM": -96.7}, "energy_without_thermal_terms_by_ωB97M-V_kJ_per_mol": -148.8, "centre": "Sn6", "centre's_charge": 2.02, "centre's_neighbours": [{"atoms": "Sn6–O5", "group": "OH(Sn), which leaves", "length_ang": 2.136, "bond_order": 0.4, "charge": -0.87, "hydrogen_bonds_accepted": 0}, {"atoms": "Sn6–O7", "group": "OH", "length_ang": 1.994, "bond_order": 0.67, "charge": -0.94, "hydrogen_bonds_accepted": 0, "angle_from_the_leaving_atom": 86}, {"atoms": "Sn6–O8", "group": "OH", "length_ang": 2.01, "bond_order": 0.61, "charge": -0.9, "hydrogen_bonds_accepted": 1, "angle_from_the_leaving_atom": 86}, {"atoms": "Sn6–O9", "group": "OH", "length_ang": 1.985, "bond_order": 0.69, "charge": -0.95, "hydrogen_bonds_accepted": 0, "angle_from_the_leaving_atom": 91}, {"atoms": "Sn6–F10", "group": "F", "length_ang": 2.022, "bond_order": 0.46, "charge": -0.68, "hydrogen_bonds_accepted": 0, "angle_from_the_leaving_atom": 178}]}, {"point": "saddle 3", "what": "Between the two ends of its descents, Sn6–F10 forms and H13 moves from F10 to O1.", "unstable_mode_per_cm": "53i", "that_mode_mostly_changes": ["Sn6–F10"], "free_energy_at_25_C_kJ_per_mol": {"ωB97M-V": -62.0, "PBE0-D3(BJ)": -45.0, "r²SCAN-D4": -70.0, "LC-ωPBE-D3(BJ)": -51.1, "ωB97M-V in C-PCM": -76.4}, "energy_without_thermal_terms_by_ωB97M-V_kJ_per_mol": -136.7, "centre": "Sn6", "centre's_charge": 1.99, "centre's_neighbours": [{"atoms": "Sn6–O5", "group": "OH(Sn), which leaves", "length_ang": 2.159, "bond_order": 0.38, "charge": -0.86, "hydrogen_bonds_accepted": 0}, {"atoms": "Sn6–O7", "group": "OH", "length_ang": 1.987, "bond_order": 0.68, "charge": -0.95, "hydrogen_bonds_accepted": 0, "angle_from_the_leaving_atom": 90}, {"atoms": "Sn6–O8", "group": "OH", "length_ang": 2.002, "bond_order": 0.65, "charge": -0.94, "hydrogen_bonds_accepted": 0, "angle_from_the_leaving_atom": 89}, {"atoms": "Sn6–O9", "group": "OH", "length_ang": 2.003, "bond_order": 0.64, "charge": -0.96, "hydrogen_bonds_accepted": 0, "angle_from_the_leaving_atom": 89}, {"atoms": "Sn6–F10", "group": "FH", "length_ang": 2.931, "bond_order": 0.06, "charge": -0.57, "hydrogen_bonds_accepted": 0, "angle_from_the_leaving_atom": 80}, {"atoms": "Sn6–F11", "group": "F", "length_ang": 2.029, "bond_order": 0.45, "charge": -0.69, "hydrogen_bonds_accepted": 0, "angle_from_the_leaving_atom": 176}], "other_changing_bonds": [{"atoms": "O1–H13", "length_ang": 1.359, "bond_order": 0.29}, {"atoms": "F10–H13", "length_ang": 1.035, "bond_order": 0.52}]}, {"point": "intermediate 3", "what": "an intermediate with the bond whole, and a new group other than water on the metal", "molecules": "Sn₂H₉O₈F₂⁻", "free_energy_at_25_C_kJ_per_mol": {"ωB97M-V": -123.2, "PBE0-D3(BJ)": -101.2, "r²SCAN-D4": -131.1, "LC-ωPBE-D3(BJ)": -112.1, "ωB97M-V in C-PCM": -141.4}, "energy_without_thermal_terms_by_ωB97M-V_kJ_per_mol": -203.2, "centre": "Sn6", "centre's_charge": 2.03, "centre's_neighbours": [{"atoms": "Sn6–O5", "group": "OH(Sn), which leaves", "length_ang": 2.113, "bond_order": 0.42, "charge": -0.87, "hydrogen_bonds_accepted": 0}, {"atoms": "Sn6–O7", "group": "OH", "length_ang": 2.026, "bond_order": 0.58, "charge": -0.91, "hydrogen_bonds_accepted": 1, "angle_from_the_leaving_atom": 87}, {"atoms": "Sn6–O8", "group": "OH", "length_ang": 2.02, "bond_order": 0.61, "charge": -0.96, "hydrogen_bonds_accepted": 0, "angle_from_the_leaving_atom": 87}, {"atoms": "Sn6–O9", "group": "OH₂", "length_ang": 2.225, "bond_order": 0.31, "charge": -0.74, "hydrogen_bonds_accepted": 0, "angle_from_the_leaving_atom": 87}, {"atoms": "Sn6–F10", "group": "F", "length_ang": 2.018, "bond_order": 0.46, "charge": -0.69, "hydrogen_bonds_accepted": 0, "angle_from_the_leaving_atom": 174}, {"atoms": "Sn6–F11", "group": "F", "length_ang": 2.013, "bond_order": 0.46, "charge": -0.69, "hydrogen_bonds_accepted": 0, "angle_from_the_leaving_atom": 92}]}, {"point": "saddle 4", "what": "Between the two ends of its descents, Sn6–O5 breaks.", "unstable_mode_per_cm": "60i", "that_mode_mostly_changes": ["O5–Sn6"], "free_energy_at_25_C_kJ_per_mol": {"ωB97M-V": -78.1, "PBE0-D3(BJ)": -58.1, "r²SCAN-D4": -85.0, "LC-ωPBE-D3(BJ)": -66.8, "ωB97M-V in C-PCM": -88.4}, "energy_without_thermal_terms_by_ωB97M-V_kJ_per_mol": -156.2, "centre": "Sn6", "centre's_charge": 2.03, "centre's_neighbours": [{"atoms": "Sn6–O5", "group": "OH(Sn), which leaves", "length_ang": 3.257, "bond_order": 0.05, "charge": -0.92, "hydrogen_bonds_accepted": 0}, {"atoms": "Sn6–O7", "group": "OH", "length_ang": 1.996, "bond_order": 0.66, "charge": -0.94, "hydrogen_bonds_accepted": 0, "angle_from_the_leaving_atom": 172}, {"atoms": "Sn6–O8", "group": "OH", "length_ang": 1.995, "bond_order": 0.66, "charge": -0.93, "hydrogen_bonds_accepted": 0, "angle_from_the_leaving_atom": 69}, {"atoms": "Sn6–O9", "group": "OH", "length_ang": 2.017, "bond_order": 0.59, "charge": -0.87, "hydrogen_bonds_accepted": 1, "angle_from_the_leaving_atom": 68}, {"atoms": "Sn6–F10", "group": "F", "length_ang": 2.048, "bond_order": 0.41, "charge": -0.66, "hydrogen_bonds_accepted": 1, "angle_from_the_leaving_atom": 93}, {"atoms": "Sn6–F11", "group": "F", "length_ang": 2.013, "bond_order": 0.46, "charge": -0.69, "hydrogen_bonds_accepted": 0, "angle_from_the_leaving_atom": 81}]}, {"point": "the products' complex", "molecules": "SnH₆O₅ + SnH₃O₃F₂⁻", "free_energy_at_25_C_kJ_per_mol": {"ωB97M-V": -81.0, "PBE0-D3(BJ)": -64.7, "r²SCAN-D4": -88.4, "LC-ωPBE-D3(BJ)": -70.1, "ωB97M-V in C-PCM": -89.5}, "energy_without_thermal_terms_by_ωB97M-V_kJ_per_mol": -162.3, "centre": "Sn6", "centre's_charge": 2.04, "centre's_neighbours": [{"atoms": "Sn6–O5", "group": "OH(Sn), which leaves", "length_ang": 3.96, "bond_order": 0, "charge": -0.9, "hydrogen_bonds_accepted": 1}, {"atoms": "Sn6–O7", "group": "OH", "length_ang": 2.007, "bond_order": 0.62, "charge": -0.9, "hydrogen_bonds_accepted": 1}, {"atoms": "Sn6–O8", "group": "OH", "length_ang": 1.993, "bond_order": 0.67, "charge": -0.93, "hydrogen_bonds_accepted": 0}, {"atoms": "Sn6–O9", "group": "OH", "length_ang": 1.98, "bond_order": 0.69, "charge": -0.95, "hydrogen_bonds_accepted": 0}, {"atoms": "Sn6–F10", "group": "F", "length_ang": 2.019, "bond_order": 0.46, "charge": -0.69, "hydrogen_bonds_accepted": 0}, {"atoms": "Sn6–F11", "group": "F", "length_ang": 2.073, "bond_order": 0.38, "charge": -0.65, "hydrogen_bonds_accepted": 1}]}], "barrier": {"at_25_C_kJ_per_mol": {"ωB97M-V": 45.1, "PBE0-D3(BJ)": 43.1, "r²SCAN-D4": 46.1, "LC-ωPBE-D3(BJ)": 45.3, "ωB97M-V in C-PCM": 53.1}, "range_over_the_methods_kJ_per_mol": 10.0, "that_range_as_percent_of_ωB97M-V's_barrier": 22, "by_ωB97M-V_it_runs": "from intermediate 3 to saddle 4", "its_parts_by_ωB97M-V_kJ_per_mol": {"energy_in_a_vacuum": 34.8, "the_continuum": 12.2, "zero_point_energy": -2.1, "thermal_enthalpy": -0.7, "minus_T_times_entropy": 0.8}, "the_same_rise_by_the_structures'_B3LYP-D4_kJ_per_mol": 48.6}, "rates": [{"celsius": 25, "barrier_by_ωB97M-V_kJ_per_mol": 45.1, "log10_of_the_rate_per_second_with_1_mol_per_L_of_etchant": {"ωB97M-V": 4.9, "PBE0-D3(BJ)": 5.2, "r²SCAN-D4": 4.7, "LC-ωPBE-D3(BJ)": 4.9, "ωB97M-V in C-PCM": 3.5}}, {"celsius": 80, "barrier_by_ωB97M-V_kJ_per_mol": 45.3, "log10_of_the_rate_per_second_with_1_mol_per_L_of_etchant": {"ωB97M-V": 6.2, "PBE0-D3(BJ)": 6.5, "r²SCAN-D4": 6.0, "LC-ωPBE-D3(BJ)": 6.1, "ωB97M-V in C-PCM": 5.0}}], "net_reaction": {"about": "That bond's reaction with the neutral reagent, between separate molecules in the continuum with no explicit water, each at 1 mol/L but for water, which is pure. Against eight measured equilibria, ωB97M-V's net reactions are 28 kJ/mol (109%) too favourable for the four in which HF replaces a borate's OH, and 6 (47%) off on average for the rest. Against the NBS tables (Wagman et al., J. Phys. Chem. Ref. Data 11, Suppl. 2, 1982), ωB97M-V in SMD hydrates a lone HF 14 kJ/mol (43%) too weakly, and a water 4 kJ/mol (16%) too strongly, which by itself makes the side with HF too high.", "smiles": "F + [OH][Sn]([OH])([OH])[O][Sn]([OH])([OH])[OH] >> [OH][Sn]([OH])([OH])[F] + [OH][Sn]([OH])([OH])[OH]", "free_energy_at_25_C_kJ_per_mol": {"ωB97M-V": -36.4, "PBE0-D3(BJ)": -34.4, "r²SCAN-D4": -37.4, "LC-ωPBE-D3(BJ)": -36.9, "CCSD(T)": -28.8, "ωB97M-V in C-PCM": -29.8}, "energy_without_thermal_terms_by_ωB97M-V_kJ_per_mol": -13.9}, "other_saddles_or_held_points": {"about": "These are the structures' own B3LYP-D4 energies, with no thermal terms, above the reactants' complex. None is on the paths above.", "list": [{"between": ["the reactants' complex", "intermediate 2"], "is_a_saddle": true, "energy_kJ_per_mol": 15.4, "changing_bonds_ang": ["Sn–F 2.98", "F–H 1.10", "F–H 1.19"]}]}, "starts_in_the_search": 10289, "series": ["M(OH)₃–OM(OH)₃, in which what changes is the element M", "Sn(OH)₃ bound to a metal through O, in which what changes is the group that leaves", "Sn(OH)₃–OSn(OH)₃ with each etchant"], "structures_ang": {"the separate cluster": ["O -0.421 2.334 -2.634", "Sn 0.180 0.632 -1.827", "O -1.184 -0.805 -1.900", "O 1.748 0.266 -2.974", "O 0.705 0.895 0.064", "Sn 0.072 -0.106 1.635", "O -0.636 1.274 2.857", "O -1.339 -1.302 0.886", "O 1.493 -1.067 2.622", "H -1.204 2.687 -2.177", "H -1.347 -1.128 -0.982", "H 2.152 -0.593 -2.761", "H -0.697 0.946 3.771", "H -1.331 -2.187 1.290", "H 1.810 -1.846 2.132"], "the reactants' complex": ["O 0.510 2.148 -0.719", "Sn 0.432 0.256 -1.352", "O 0.822 -0.325 -3.217", "O -1.503 0.786 -2.057", "O -0.280 -1.114 -0.103", "Sn -0.935 -0.876 1.739", "O -2.700 -0.004 1.807", "O -1.294 -2.657 2.541", "O 0.377 0.135 2.827", "F -3.107 1.343 -0.429", "F 2.790 0.014 1.616", "O 2.394 -0.184 -0.697", "H 1.337 2.305 -0.234", "H 1.711 -0.714 -3.273", "H -1.892 0.122 -2.649", "H -2.862 0.514 0.972", "H -0.468 -3.129 2.740", "H 1.270 0.096 2.405", "H -2.297 1.054 -1.257", "H 3.079 0.299 -1.186", "H 2.616 -0.070 0.526"], "saddle 1": ["O 1.031 2.150 -0.588", "Sn 0.508 0.374 -1.343", "O 1.057 -0.099 -3.198", "O -1.360 1.002 -2.029", "O -0.387 -1.018 -0.254", "Sn -0.873 -0.947 1.652", "O 0.198 0.339 2.718", "O -0.895 -2.777 2.419", "O -2.771 -0.393 1.752", "F -3.205 1.079 -0.540", "F 2.187 -1.093 1.701", "O 2.368 -0.387 -0.553", "H 0.326 2.802 -0.734", "H 1.949 -0.483 -3.206", "H -1.333 1.791 -2.593", "H 1.122 0.038 2.549", "H 0.004 -3.078 2.634", "H -2.988 0.137 0.951", "H -2.370 1.059 -1.207", "H 3.121 0.219 -0.646", "H 2.310 -0.714 0.515"], "intermediate 1": ["O 2.429 0.428 -0.251", "Sn 0.687 1.113 -0.975", "O 0.344 1.713 -2.845", "O 0.533 -0.893 -2.020", "O -0.708 0.440 0.280", "Sn -0.589 -1.287 1.437", "O -0.769 -2.331 -0.293", "O -2.163 -0.704 2.521", "O 1.295 -0.998 2.038", "F -2.444 1.868 1.057", "F -0.644 -3.018 2.488", "O 0.848 3.005 -0.282", "H 2.743 -0.346 -0.747", "H 0.330 2.684 -2.882", "H 0.027 -1.560 -1.446", "H -0.593 -3.278 -0.170", "H -2.462 0.178 2.233", "H 1.782 -0.468 1.371", "H 0.070 -0.845 -2.873", "H 0.945 3.017 0.683", "H -1.661 1.282 0.675"], "saddle 2": ["O 2.157 0.889 0.343", "Sn 0.669 1.182 -0.978", "O 1.792 1.498 -2.627", "O 0.083 -0.573 -2.084", "O -0.672 0.446 0.385", "Sn -0.632 -1.359 1.397", "O -2.198 -0.747 2.474", "O 1.252 -1.169 2.015", "O -0.887 -2.229 -0.423", "F -2.190 2.174 0.848", "F -0.724 -3.187 2.278", "O -0.301 2.926 -1.083", "H 3.027 0.906 -0.087", "H 2.151 2.400 -2.623", "H 0.733 -0.928 -2.714", "H -2.487 -1.456 3.070", "H 1.680 -0.441 1.506", "H -0.657 -3.172 -0.428", "H -0.288 -1.342 -1.502", "H -1.039 2.914 -0.435", "H -1.469 1.267 0.668"], "intermediate 2": ["O -0.225 -1.282 1.302", "Sn -1.583 -0.084 0.398", "O -2.471 1.399 1.401", "O -1.563 -0.143 -1.615", "O -0.019 1.353 0.085", "Sn 1.900 1.048 -0.802", "O 2.212 2.992 -0.488", "O 2.232 -0.251 0.697", "O 1.057 0.322 -2.445", "F 3.744 0.793 -1.592", "F -0.444 -3.687 1.281", "O -3.126 -1.366 0.713", "H 0.709 -0.990 1.139", "H -3.305 1.088 1.790", "H -2.129 -0.857 -1.952", "H 3.114 3.236 -0.752", "H 3.023 -0.793 0.545", "H 0.102 0.136 -2.276", "H -2.864 -2.281 0.522", "H -0.353 -2.675 1.280", "H -0.012 2.043 0.769"], "saddle 3": ["O -2.033 -0.525 -0.376", "Sn -1.084 -0.060 1.368", "O -2.871 0.484 2.169", "O -0.622 -1.506 2.670", "O 0.687 -0.656 0.360", "Sn 1.768 0.070 -1.361", "O 1.071 1.901 -1.028", "O 1.345 -1.639 -2.314", "O 3.481 -0.297 -0.391", "F -0.952 -0.021 -2.450", "F 2.647 0.810 -3.034", "O -0.197 1.742 1.419", "H -1.446 -0.223 -1.563", "H -2.778 0.701 3.111", "H -1.342 -1.617 3.313", "H 0.611 1.950 -0.157", "H 0.419 -1.595 -2.608", "H -2.975 -0.288 -0.364", "H 4.246 -0.057 -0.939", "H -0.830 2.428 1.689", "H 0.854 -1.605 0.486"], "intermediate 3": ["O -1.886 -0.713 -0.137", "Sn -0.416 -1.656 0.902", "O 0.449 -3.246 0.046", "O 0.304 -0.596 2.426", "O 0.911 -0.567 -0.420", "Sn 1.133 1.502 -0.791", "O 0.991 1.762 1.214", "O 1.100 1.057 -2.761", "O -1.089 1.629 -0.835", "F 1.143 3.488 -1.148", "F 3.138 1.391 -0.656", "O -1.632 -2.840 2.027", "H -2.759 -0.841 0.270", "H 0.065 -4.064 0.403", "H 0.606 0.281 2.078", "H 0.343 2.449 1.435", "H 1.463 1.794 -3.277", "H -1.434 1.849 -1.717", "H -1.506 0.734 -0.573", "H -2.080 -2.319 2.712", "H 1.154 -1.095 -1.198"], "saddle 4": ["O 0.112 3.466 -0.711", "Sn -0.830 1.790 -0.050", "O -1.951 0.108 0.926", "O -2.420 2.814 0.592", "O 0.567 1.092 1.209", "Sn 1.229 -1.886 0.067", "O 1.773 -3.751 -0.390", "O 2.336 -0.506 -0.856", "O -0.343 -1.887 1.332", "F -0.185 -1.757 -1.410", "F 2.511 -1.840 1.617", "O -0.964 0.847 -1.803", "H 0.886 3.239 -1.250", "H -2.731 -0.194 0.432", "H -2.331 3.747 0.338", "H 1.283 -4.079 -1.161", "H 1.840 -0.121 -1.597", "H -0.037 -1.838 2.253", "H -1.364 -0.706 1.083", "H -0.779 -0.112 -1.691", "H 1.398 1.575 1.073"], "the products' complex": ["O 1.889 3.025 -0.978", "Sn 0.611 1.941 0.167", "O -0.678 0.906 1.695", "O 0.220 3.484 1.376", "O 1.877 0.487 0.748", "Sn -0.547 -2.383 -0.504", "O -1.923 -1.006 -0.994", "O -1.070 -4.183 0.173", "O 1.358 -1.857 -0.624", "F -0.525 -3.159 -2.368", "F -0.723 -1.642 1.424", "O -0.693 1.473 -1.253", "H 2.158 2.531 -1.769", "H -1.598 1.219 1.715", "H 0.636 4.290 1.026", "H -2.254 -1.159 -1.894", "H -1.189 -4.155 1.137", "H 1.537 -1.047 -0.083", "H -0.719 -0.091 1.608", "H -1.150 0.612 -1.086", "H 2.784 0.715 0.484"]}, "run_times": ["search by a learned potential (OrbMol-v2) plus a model of solvation, 5 runs (6 to 21 atoms): 59 to 1,624 s each on 16 vCPUs (AMD EPYC, Intel Xeon).", "convergence of saddles, with the descents to their ends, by B3LYP-D4 in C-PCM water, in PySCF, 5 runs (21 atoms): 598 to 1,169 s each on 8 vCPUs (AMD EPYC).", "relaxation of the lowest candidates by B3LYP-D4 in C-PCM water, in PySCF, 6 runs (15 to 21 atoms): 288 to 710 s each on 8 vCPUs (AMD EPYC, Intel Xeon).", "vibrations by B3LYP-D4 in C-PCM water, in PySCF, 10 runs (15 to 21 atoms): 254 to 1,294 s each on 16 vCPUs (AMD EPYC, Intel Xeon).", "def2-TZVPD single points in PySCF, in four functionals in SMD water, and in ωB97M-V also in C-PCM and a vacuum, 16 runs (2 to 21 atoms): 11 to 1,210 s each on 4 vCPUs (AMD EPYC, Intel Xeon).", "search by a learned potential (OrbMol-v2) plus a model of solvation, 4 runs (2 to 9 atoms): 11 to 308 s each on 4 vCPUs (AMD EPYC).", "relaxation of the lowest candidates by B3LYP-D4 in C-PCM water, in PySCF, 6 runs (2 to 9 atoms): 12 to 130 s each on 4 vCPUs (AMD EPYC).", "vibrations by B3LYP-D4 in C-PCM water, in PySCF, 6 runs (2 to 9 atoms): 7 to 149 s each on 4 vCPUs (AMD EPYC, Intel Xeon)."]}